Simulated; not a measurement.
{"formula": "AuPa(PO4)2", "space_group": "C2/m", "property": "refractive index and optical absorption", "method": {"name": "r²SCAN by independent particles, moved to HSE06's gap, without excitons, local fields, phonons or spin–orbit coupling", "program": "dft", "known_error": "In our tests on 54 crystals with direct gaps over 1.2 eV, it missed the refractive index measured below the gap by 3% on average, while Abbe numbers were about a quarter too high, and absorption near the edge was often only half the measured."}, "notes": ["If p, d or f levels of Au and Pa form a band edge, spin–orbit coupling mixes them, which can brighten a weak or forbidden transition, though not one that parity forbids, and can shrink the spread between polarisations. r²SCAN misplaces the f levels of Pa, so the transitions from or to them are unreliable.", "The onsets share the error of HSE06's gap. In our three tests on gaps that end in an empty f level, HSE06 without spin–orbit coupling lay 0 to 1.1 eV above the measured optical gap.", "Coordinates of k are in the reciprocal axes of the conventional cell.", "The remaining notes are on the crystal's structure and ground state.", "Few compounds of Pa have been made, so a missing competing phase is likelier than usual.", "Where empty 5f levels set the gap, that in r²SCAN can be far narrower than a hybrid functional's, and we haven't tested it against measurement.", "With spin–orbit coupling a gap in r²SCAN is usually too narrow, so it needn't be nearer the real one than the gap without."], "caution": "Some of these results are doubtful; see the notes after them.", "values": {"refractive_index_at_long_wavelengths": 1.71, "electronic_permittivity": 2.93, "refractive_index_at_589_nm": 1.75, "refractive_index_at_589_nm_by_polarisation": {"along b": 1.73, "at 32° from a": 1.74, "at 48° from c": 1.78}, "birefringence_at_long_wavelengths": 0.038, "birefringence_at_589_nm": 0.05, "abbe_number": 20, "onset_of_direct_absorption_at_1_per_μm_eV": 3.13, "onset_above_band_gap_eV": 0.11, "onset_of_direct_absorption_at_10_per_μm_eV": 3.61, "direct_absorption_at_589_nm_per_μm": 0, "efficiency_of_an_ideal_solar_cell_0.5_μm_thick_by_direct_absorption_percent": 2.7}, "structure": {"cell": {"a": 9.501, "b": 5.637, "c": 8.388, "beta": 105.58}, "sites": [["Au", "2a", 0, 0, 0], ["Pa", "2c", 0, 0, 0.5], ["P", "4i", 0.2925, 0, 0.2849], ["O", "4i", 0.1843, 0, 0.3948], ["O", "4i", 0.2168, 0, 0.1031], ["O", "8j", 0.1082, 0.2793, 0.666]], "relaxed_in": "r²SCAN", "starting_structure": "a calculated one from the Alexandria database"}, "ground_state": {"method": "r²SCAN", "program": "dft", "energy_above_hull_meV_per_atom": 17, "magnetic_order": "none"}, "notes_on_the_results": {"notes": ["Every transition is moved up by 1.40 eV, which makes the least direct gap 3.06 eV, as in HSE06. The band gap in HSE06 is 3.02 eV, and without phonons nothing is absorbed between the two.", "The transition across r²SCAN's least direct gap, at the zone-boundary point k = (1, 0, 0), is forbidden or nearly so: its Kane energy 2|p|²/m is under 0.01 eV. No transition at that point up to 3.0 eV higher has a mean Kane energy of 1 eV.", "Some polarisation reaches 1 per μm at 3.11 eV, and at 3.56 eV all of them do, a spread of 0.45 eV. The first polarisation lies perpendicular to the ab plane and the last at 32° from a, 57° apart. In between, the strongest absorption falls back to 0.46 per μm, at 3.34 eV.", "Up to 10 eV, the mean ε₂, smoothed by 0.1 eV, has 5 peaks, of which the lowest in energy and the most prominent are 0.73 at 3.6 eV, 0.67 at 4.4 eV, 1.4 at 5.5 eV and 2.3 at 8.0 eV.", "Sunlight (AM1.5G) offers 1.8 mA/cm² above the band gap of 3.02 eV, of which a film 500 nm thick on a mirror, with no reflection at its front, absorbs 1.1. With only the radiative loss of a perfect absorber with that gap, a film's efficiency would be 2.7%.", "Spin–orbit coupling, which is left out, narrows the least direct gap by 0.39 eV, and may move the onsets by as much. The Abbe number would be lower, with the edge so near to blue light. A solar cell's efficiency could be far from this one."]}, "run_times": {"this_property": ["HSE06 single point with band energies (12 atoms, 48 k-points, bands at 3 k-points): 46 s on 16 vCPUs (AMD EPYC).", "r²SCAN single point with independent-particle optics (12 atoms, 75 k-points, 101 bands, k·p interpolation between the k-points): 36 s on 4 vCPUs (AMD EPYC).", "r²SCAN single point with independent-particle optics (12 atoms, 75 k-points, 1 k-point for the optics, 31 empty bands): 13 s on 4 vCPUs (AMD EPYC).", "Together these used 16 vCPU-minutes."]}}